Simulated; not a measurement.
{"formula": "K4BaU3O12", "space_group": "Im-3m", "property": "phonon spectrum", "method": {"name": "harmonic phonons by finite displacements in r²SCAN", "program": "Our DFT code for the forces and phonopy 4.13 for the interpolation, with our own scripts for the force constants and sums", "known_error": "In our tests of r²SCAN, 11 of 136 crystals with a measured structure had an imaginary mode, and in 7 crystals whose lowest mode was at 20i to 73i cm⁻¹, VASP's lay within 9 cm⁻¹ of it."}, "notes": ["The force constants are from frozen waves at 3 distinct wavevectors, on a superlattice that is at least 15 Å across.", "The LO–TO splitting is from Born charges and ε∞ found by perturbation theory in our DFT code with r²SCAN.", "The zone's boundary is listed only where a wave doubles the cell.", "The dispersion's lines are in the reciprocal axes of the conventional cell, and run from Γ up to the wave that doubles the primitive cell. A point with * is interpolated, which is least sure for the lowest branches, and can make a real mode imaginary. At ζ = 0 the longitudinal modes have their shift for that direction.", "A negative frequency is an imaginary one.", "The vibrations are calculated without spin–orbit coupling, which can shift them with such heavy atoms.", "The remaining notes are on the crystal's structure and ground state.", "A real form can lie above another if it is made at high pressure or temperature. DFT can also misrank two forms, as r²SCAN puts rutile above anatase, and hcp Co above bcc.", "Where empty 5f levels set the gap, that in r²SCAN can be far narrower than a hybrid functional's, and we haven't tested it against measurement.", "With spin–orbit coupling a gap in r²SCAN is usually too narrow, so it needn't be nearer the real one than the gap without."], "caution": "Some of these results are doubtful; see the notes after them.", "structure": {"cell": {"a": 8.825}, "sites": [["K", "8c", 0.25, 0.25, 0.25], ["Ba", "2a", 0, 0, 0], ["U", "6b", 0, 0.5, 0.5], ["O", "12d", 0.25, 0, 0.5], ["O", "12e", 0.2841, 0, 0]], "relaxed_in": "r²SCAN", "starting_structure": "a calculated one from the Materials Project"}, "values": {"has_imaginary_modes": true, "most_imaginary_frequency_cm-1": -76, "most_imaginary_at": "H", "highest_frequency_cm-1": 844, "optical_frequencies_at_gamma_cm-1": [-75, -75, -75, 58, 58, 58, 82, 82, 84, 84, 84, 84, 84, 84, 89, 100, 100, 100, 132, 132, 132, 136, 136, 136, 167, 167, 167, 177, 200, 200, 200, 212, 212, 212, 245, 245, 245, 267, 267, 267, 283, 283, 283, 324, 324, 324, 382, 382, 382, 489, 489, 700, 700, 700, 776, 776, 787], "frequencies_at_zone_boundary_cm-1": {"H": [-76, -76, -76, 45, 45, 45, 62, 62, 62, 80, 80, 80, 82, 82, 82, 90, 90, 90, 104, 106, 106, 133, 133, 133, 142, 142, 142, 160, 160, 160, 203, 203, 203, 228, 228, 228, 233, 233, 233, 248, 248, 248, 310, 310, 310, 311, 311, 311, 381, 381, 381, 412, 412, 645, 706, 706, 706, 761, 761, 808], "N": [-36, 7, 33, 34, 45, 63, 72, 78, 79, 80, 83, 85, 85, 86, 87, 89, 93, 93, 96, 99, 100, 110, 112, 120, 123, 138, 140, 147, 152, 165, 185, 207, 213, 216, 219, 224, 233, 235, 243, 256, 260, 274, 278, 296, 301, 305, 306, 314, 316, 316, 382, 452, 489, 519, 703, 709, 761, 770, 773, 829]}, "dispersion_cm-1": {"(ζ, 0, 0)": {"ζ = 0": [-75, -75, -75, 0, 0, 0, 58, 58, 59, 82, 82, 84, 84, 84, 85, 85, 89, 94, 100, 100, 104, 132, 132, 132, 136, 136, 136, 167, 167, 170, 177, 200, 200, 200, 212, 212, 238, 245, 245, 245, 267, 267, 280, 283, 283, 283, 324, 324, 324, 382, 382, 489, 489, 520, 700, 700, 776, 776, 787, 787], "ζ = 1/2*": [-75, -27, -27, 25, 25, 70, 70, 79, 79, 81, 82, 82, 83, 84, 84, 85, 86, 89, 93, 96, 96, 111, 113, 130, 133, 144, 146, 146, 164, 164, 201, 206, 206, 215, 215, 223, 231, 237, 237, 246, 264, 264, 283, 295, 298, 298, 317, 317, 317, 382, 382, 429, 473, 561, 703, 703, 762, 769, 769, 814], "ζ = 1": [-76, -76, -76, 45, 45, 45, 62, 62, 62, 80, 80, 80, 82, 82, 82, 90, 90, 90, 104, 106, 106, 133, 133, 133, 142, 142, 142, 160, 160, 160, 203, 203, 203, 228, 228, 228, 233, 233, 233, 248, 248, 248, 310, 310, 310, 311, 311, 311, 381, 381, 381, 412, 412, 645, 706, 706, 706, 761, 761, 808]}, "(ζ, ζ, 0)": {"ζ = 0": [-75, -75, -75, 0, 0, 0, 58, 58, 59, 82, 82, 84, 84, 84, 85, 85, 89, 94, 100, 100, 104, 132, 132, 132, 136, 136, 136, 167, 167, 170, 177, 200, 200, 200, 212, 212, 238, 245, 245, 245, 267, 267, 280, 283, 283, 283, 324, 324, 324, 382, 382, 489, 489, 520, 700, 700, 776, 776, 787, 787], "ζ = 1/4*": [-64, -60, -49, 19, 48, 58, 66, 75, 82, 82, 82, 83, 83, 84, 87, 89, 89, 96, 97, 100, 104, 105, 106, 117, 127, 140, 148, 157, 164, 166, 193, 200, 203, 210, 212, 214, 238, 239, 240, 244, 267, 272, 278, 288, 289, 289, 319, 320, 320, 361, 382, 469, 489, 520, 702, 705, 766, 774, 774, 816], "ζ = 1/2": [-36, 7, 33, 34, 45, 63, 72, 78, 79, 80, 83, 85, 85, 86, 87, 89, 93, 93, 96, 99, 100, 110, 112, 120, 123, 138, 140, 147, 152, 165, 185, 207, 213, 216, 219, 224, 233, 235, 243, 256, 260, 274, 278, 296, 301, 305, 306, 314, 316, 316, 382, 452, 489, 519, 703, 709, 761, 770, 773, 829]}, "(ζ, ζ, ζ)": {"ζ = 0": [-75, -75, -75, 0, 0, 0, 58, 58, 59, 82, 82, 84, 84, 84, 85, 85, 89, 94, 100, 100, 104, 132, 132, 132, 136, 136, 136, 167, 167, 170, 177, 200, 200, 200, 212, 212, 238, 245, 245, 245, 267, 267, 280, 283, 283, 283, 324, 324, 324, 382, 382, 489, 489, 520, 700, 700, 776, 776, 787, 787], "ζ = 1/2*": [32, 32, 32, 47, 47, 47, 81, 81, 82, 82, 82, 86, 86, 86, 89, 89, 89, 98, 102, 102, 114, 114, 114, 130, 130, 130, 142, 143, 143, 143, 165, 214, 214, 214, 214, 214, 243, 243, 243, 275, 275, 275, 283, 283, 305, 305, 305, 314, 316, 316, 316, 483, 483, 483, 709, 709, 769, 769, 769, 844], "ζ = 1": [-76, -76, -76, 45, 45, 45, 62, 62, 62, 80, 80, 80, 82, 82, 82, 90, 90, 90, 104, 106, 106, 133, 133, 133, 142, 142, 142, 160, 160, 160, 203, 203, 203, 228, 228, 228, 233, 233, 233, 248, 248, 248, 310, 310, 310, 311, 311, 311, 381, 381, 381, 412, 412, 645, 706, 706, 706, 761, 761, 808]}}, "density_of_states": {"bin_width_cm-1": 50, "percent_of_modes": [4, 25, 13, 6, 14, 8, 8, 2, 1, 3, 1, 0, 0, 0, 3, 5, 2], "percent_imaginary": 3.9}, "mean_frequency_cm-1": null, "zero_point_energy_meV_per_atom": null, "vibrational_entropy_J_per_K_mol_atoms": null, "isochoric_heat_capacity_J_per_K_mol_atoms": null}, "ground_state": {"method": "r²SCAN", "program": "our DFT code", "energy_above_hull_meV_per_atom": 35, "magnetic_order": "none"}, "notes_on_the_results": {"notes": ["There are imaginary modes at 3 of the 3 wavevectors that were calculated. The lowest calculated mode is 76i cm⁻¹ at H. It has 100% of its kinetic energy on O. O moves furthest. So the crystal would distort at 0 K, unless zero-point motion prevents it. Heat can make such a structure stable, which harmonic phonons can't show.", "The optical frequencies at Γ are without the shift of the longitudinal modes, which takes none above the highest.", "The sums over the modes don't count as values, since they need every mode to be real. With every imaginary mode, which is 3.9% of all, taken as a real one of the same size, the sums over the zone give a mean frequency of 240 cm⁻¹, a zero-point energy of 44.6 meV per atom, and at 298 K an entropy of 31.8 and a heat capacity of 21.5 J/(K·mol of atoms). The lowest gap in the spectrum runs from 382 to 412 cm⁻¹.", "The remaining notes are on the crystal's structure and ground state.", "Another structure of this formula, one from the Materials Project in space group R-3m, lies 27 meV per atom below the crystal."]}, "run_times": {"this_property": ["Our DFT code, r²SCAN single point (20 atoms, 4×4×4 k-mesh): 14 s on 4 vCPUs (AMD EPYC).", "Our DFT code, r²SCAN single point, 19 runs: from 12 s (20 atoms, 4×4×4 k-mesh) to 40 s (40 atoms, 32 k-points) on 16 vCPUs (AMD EPYC), summing to 8.1 min.", "Our DFT code, r²SCAN DFPT permittivity and Born charges with their ground state (20 atoms, 4×4×4 k-mesh, 4×4×4 k-mesh for the field's response in a reduced basis): 81 s on 16 vCPUs (AMD EPYC).", "phonopy, phonon spectrum and thermal properties from given force constants (20 atoms): 3 s on 4 vCPUs (Intel Xeon).", "phonopy, phonon density of states from given force constants (20 atoms): 2 s on 4 vCPUs (Intel Xeon).", "phonopy, phonon dispersion from given force constants (20 atoms): 2 s on 4 vCPUs (Intel Xeon).", "Together these used 2.5 vCPU-hours."]}}